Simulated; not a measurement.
{"material": "amorphous Si₅₄Al₄₆ oxynitride with 41% N", "nominal_atomic_percent": {"Al": 18.63, "N": 24.39, "O": 35.1, "Si": 21.87}, "how_its_cells_were_made": "The learned potential PET-MAD-S 1.6 cooled 6 melts of about 100 atoms (starting temperature 3700 to 4100 K) at 81 to 91 K/ps, with its pressure corrected to DFT's, to 45% of their starting temperature, and then to 300 K in a few ps. VASP, in r²SCAN+rVV10 without spin, then relaxed each glass's atoms and volume at 0 K. Springs kept the hot anions from pairing. So fast a quench leaves more disorder than a real glass has, and the composition may really crystallise or unmix.", "cells": 6, "density": {"method": "The volume that VASP's r²SCAN+rVV10 gave after the learned potential's quench.", "known_error": "It was 4% from the measured density (root mean square) in 45 oxide glasses and dense films.", "g_per_cm3": 2.92}, "thermal_conductivity": {"method": "Calculated by the harmonic theory of Allen and Feldman, in r²SCAN+rVV10 without spin, by our plane-wave PAW DFT code. That relaxed each cell's atoms again at its volume, to 0.003 eV/Å, and found its force constants by perturbation theory, at 500 eV and Γ. They were interpolated to 4×4×4 wavevectors, with the long-ranged forces of the Born charges. A mode's diffusivity sums its couplings to the others by the heat flux, and we gave that sum's delta function a Gaussian's standard deviation of 1.6 to 1.7 meV, which is four spacings of the lower half of the modes. The modes have Bose–Einstein statistics, and the structure is frozen at every temperature. Anharmonicity, the long free paths of sound waves, any electrons' heat and a film's interfaces are left out.", "known_error": "It usually reads low, and it failed its check on films. For about 55 bulk oxide glasses at room temperature, it gave a median 0.8 of the measured value, and 0.65 to 1.1 for eight in ten. About a quarter of those were measured as diffusivities, which we multiplied by our own heat capacities. For 19 oxide and nitride films the median was 0.8 too, but that range was 0.5 to 1.6, and it predicted the changes between one laboratory's films no better than assuming none. In–Zn and In–Ga–Zn oxides read 0.45 to 0.75, and no oxide of Hf or Zr could be checked. Other temperatures are nearly unchecked, and the cold values can be much lower still, as Si₃N₄'s was at 100 K.", "numerical_tests": "In tests on three to fourteen oxide cells each, other k-points, a higher cutoff or HSE06 moved the value at 300 K by under 2%. Twice the atoms moved Al₂O₃'s by 2%, and SiO₂'s by −1 ± 8%. VASP's force constants, with our own sum, agreed within 3% in two cells.", "cautions": ["Some of these results are doubtful; see the notes after them."], "at_300_k_w_per_m_k": 1.26, "its_standard_error_over_the_cells": 0.04, "by_cell_at_300_k_w_per_m_k": {"1": 1.14, "2": 1.29, "3": 1.21, "4": 1.18, "5": 1.34, "6": 1.38}, "thermal_diffusivity_at_300_k_mm2_per_s": 0.584, "by_temperature_w_per_m_k": {"100 K": 0.493, "150 K": 0.774, "200 K": 0.985, "250 K": 1.14, "300 K": 1.26, "400 K": 1.41, "500 K": 1.51, "600 K": 1.56}, "notes_on_the_results": {"cautions": ["In cells 1, 2, 3 and 6, halving or doubling the Gaussian changes the value at 100 K by 12 to 18%."]}}, "minimum_thermal_conductivity": {"method": "Cahill and Pohl's formula, for comparison, with the speeds of sound from Voigt's averages of VASP's r²SCAN+rVV10 elastic constants. For those a learned potential proposed how the ions follow a strain.", "known_error": "For about 75 oxides and nitrides, the value at 300 K was a median 1.0 times the measured one, and 0.7 to 1.6 for eight in ten. Such cells' Young's moduli average about a fifth under the measured ones, so the speeds are probably a tenth low.", "longitudinal_and_transverse_speeds_km_per_s": [8.45, 4.82], "at_300_k_w_per_m_k": 1.4, "at_high_temperature_w_per_m_k": 2.0}, "thermodynamics": {"method": "Our harmonic sums over the same r²SCAN+rVV10 modes of our DFT code, at constant volume.", "known_error": "They weren't checked against measurements. They leave out anharmonicity, expansion, the glass transition and the configurational entropy.", "heat_capacity_j_per_g_k": {"100 K": 0.208, "150 K": 0.369, "200 K": 0.514, "250 K": 0.637, "300 K": 0.738, "400 K": 0.887, "500 K": 0.983, "600 K": 1.05}, "vibrational_entropy_at_300_k_j_per_k_and_mole_of_atoms": 12.1, "zero_point_energy_mev_per_atom": 101.0}, "vibrations": {"method": "Our sums over the same harmonic r²SCAN+rVV10 modes and Allen–Feldman diffusivities of our DFT code, with the cells pooled. A participation ratio is 1 where all atoms share a mode's energy equally.", "known_error": "They weren't checked against measurements. In four cells of various glasses, VASP's wavenumbers agreed within about 5 cm⁻¹ (root mean square). So small a cell describes the lowest band poorly, and overstates a localised mode's participation ratio.", "columns": ["per cent of the modes", "their mean diffusivity in mm²/s", "per cent of the conductivity at 300 K", "their mean participation ratio at Γ", "per cent of the infrared intensity at Γ, by the Born charges of every cell"], "by_wavenumber_per_cm": {"0 to 100": [1.9, 1.653, 8.8, 0.3, 0.2], "100 to 200": [9.8, 0.803, 21.6, 0.46, 1.2], "200 to 300": [13.5, 0.688, 23.6, 0.46, 2.5], "300 to 400": [13.6, 0.609, 19.0, 0.47, 5.1], "400 to 500": [11.7, 0.501, 11.6, 0.46, 8.3], "500 to 600": [9.5, 0.424, 6.7, 0.41, 7.3], "600 to 700": [8.7, 0.315, 3.7, 0.35, 10.4], "700 to 800": [8.4, 0.227, 2.1, 0.27, 16.6], "800 to 900": [7.2, 0.217, 1.3, 0.21, 17.1], "900 to 1000": [6.6, 0.205, 0.9, 0.17, 14.2], "1000 to 1100": [5.5, 0.209, 0.6, 0.13, 9.9], "1100 to 1200": [3.3, 0.215, 0.3, 0.08, 6.6], "1200 to 1300": [0.4, 0.078, 0.0, 0.02, 0.6]}}, "dielectric_response": {"method": "Perturbation theory in r²SCAN+rVV10 by our DFT code, on a shifted 2×2×2 mesh, with the ions' part from the harmonic modes at Γ. One soft mode can dominate that part in a cell, so these are medians over every cell.", "known_error": "These weren't themselves checked against measurements. In 356 oxide cells both constants were a median 2% above those of a method in VASP, whose static constant erred by about 25% against measured oxides. That one was 1.6 to 1.8 times too high for five of nine films with much La or Zr, and only 0.4 to 0.6 of the four highest measured constants, those of Nb₂O₅, SrTa₂O₆, LaLuO₃ and a bismuth borate.", "electronic_dielectric_constant": 3.21, "static_dielectric_constant": 7.67, "mean_born_charges_e": {"Al": 2.76, "N": -2.23, "O": -1.89, "Si": 3.17}}, "run_times": ["r²SCAN+rVV10 relaxation, perturbation theory with a field and Allen–Feldman sums in our DFT code, 6 runs (99 to 101 atoms): 231 to 441 s each on 16 vCPUs (AMD EPYC)."]}